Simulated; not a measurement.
{"formula": "Zr2NbRu", "space_group": "P4/mmm", "property": "optical response and colour of a metal", "method": {"name": "r²SCAN", "program": "dft", "known_error": "In our tests on 21 metals, its reflectance near 633 nm missed the measured one by 4 percentage points in the median, but by 19 to 28 in copper, TiN and AuAl₂, and in an earlier test by 38 in VN."}, "notes": ["The spectrum is that of independent particles, without local fields or spin–orbit coupling. The free electrons' damping isn't calculated, but taken as 0.1 eV. The transitions between bands are smeared by 0.1 eV, and their lifetimes, which would smooth peaks and dips, are left out.", "A reflectance is a flat surface's at normal incidence, and the colour is that of its mirror reflection in daylight. They and ε are means over polarisations. The film is free-standing and has that mean ε, and the sunlight is AM1.5G. The sphere is far smaller than the wavelength, and a value for a range is a mean over photon energy.", "The lowest plasmon is taken as the first energy at which ε₁ rises through zero with an ε₂ under 2, or under 5 if that zero is sharp. The strongest peak of energy loss can lie far higher. Over 8 eV ε₁ often grazes zero, so the plasmon can be many eV wide, and another zero could have counted. Its energy hasn't been tested against measurement."], "values": {"unscreened_plasma_energy_of_free_electrons_eV": 5.53, "least_unscreened_plasma_energy_over_polarisations_eV": 4.14, "polarisation_of_plasmon_and_onset": "across c", "lowest_plasmon_eV": 11.15, "interband_onset_eV": null, "reflectance_percent": {"450 nm": 52, "550 nm": 54, "633 nm": 56, "650 nm": 58}, "permittivity_at_633_nm": {"ε1": -1.1, "ε2": 19}, "interband_ε2": {"0.5 eV": 98, "0.75 eV": 51, "1 eV": 40, "1.25 eV": 27, "1.5 eV": 25, "2 eV": 18, "3 eV": 19, "5 eV": 13}, "plasmonic_quality_−ε1/ε2_at_633_nm": 0.06, "colour_CIELAB": {"L*": 79, "a*": 1, "b*": 2, "C*": 2}, "sunlight_absorbed_by_an_opaque_piece_percent": 37, "daylight_through_a_10_nm_film_percent": 22, "width_of_hyperbolic_range_eV": 0.0, "absorption_of_a_small_sphere_in_water_um2_per_um3": {"400 to 700 nm": 13, "700 to 1350 nm": 4.5}, "mean_interband_ε2_from_800_to_2500_nm": 43}, "structure": {"cell": {"a": 3.267, "c": 7.061}, "sites": [["Zr", "2g", 0, 0, 0.2702], ["Nb", "1c", 0.5, 0.5, 0], ["Ru", "1d", 0.5, 0.5, 0.5]], "relaxed_in": "r²SCAN", "starting_structure": "a calculated one from the Alexandria database"}, "ground_state": {"method": "r²SCAN", "program": "dft", "energy_above_hull_meV_per_atom": 80, "magnetic_order": "none"}, "notes_on_the_results": {"notes": ["The free electrons' plasma energy is 5.53 eV (6.1 across c and 4.1 along c). The plasmon is given for light polarised across c, where the crystal conducts best. That polarisation's ε₁ first rises through zero at 2.59 eV, but with an ε₂ of 16 that is too damped to count as a plasmon. The lowest zero that is sharp, or has little loss, is the plasmon at 11.15 eV.", "For light polarised across c, the ε₂ of the transitions between bands is already over 1 at 0.3 eV, the lowest energy that is looked at, so no onset is given. A clear window, in which it stays under 1 just above the plasmon, is looked for only where the plasmon lies under 5 eV.", "At 633 nm, by axis, ε is −6.0 + 17i across c and 8.9 + 22i along c. Depending on the polarisation, it reflects 59% across c and 51% along c, a contrast of 8 points.", "The absorption of a small sphere of it in water has no strong, clear peak between 0.5 and 5 eV, but rises to 42 μm² per μm³ by 5 eV. The sphere's plasmon needs ε₁ near −3.5 and a small ε₂.", "From 1.35 eV to 2.58 eV, ε₁ is negative for one polarisation and positive for another, and that is the widest of several such stretches. But to count as hyperbolic it has to be larger in size than ε₂ in both, and no such range is 0.05 eV wide. Within that stretch it comes nearest at 1.93 eV, where ε is −6.7 + 17i across c and 8.4 + 22i along c."]}, "run_times": {"this_property": ["r²SCAN single point with independent-particle optics (4 atoms, 768 k-points, 192-point k-mesh for the optics, 71 bands, k·p interpolation between the k-points): 36 s on 4 vCPUs (AMD EPYC)."]}}